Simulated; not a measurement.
{"formula": "SrCe2N3", "space_group": "P6_3/mmc", "property": "relaxed structure and formation energy", "method": {"name": "r²SCAN", "program": "dft", "known_error": "On compounds other than oxides and halides in our tests, it missed measured formation enthalpies by 0.06 eV per atom and volumes by 1.6% on average."}, "notes": ["A learned potential took the relaxation's first steps, and DFT finished it. No distortion of lower symmetry was looked for, except any that an order of spins or orbitals brings, so the crystal may be unstable against one.", "The hull is built from a list of measured and predicted phases of these elements, in the same method. Most of those were relaxed by a learned potential and then loosely by DFT, which in a few left the potential's cell as it was.", "The states at the Fermi level are averaged over about 0.1 eV.", "A label such as N1 counts that element's sites, in the structure's order.", "The formation energy is relative to fcc Sr (ferromagnetic in r²SCAN, unlike the real metal; the moments lower that metal by about 8 meV per Sr atom), fcc Ce and N₂ molecules.", "Our list of phases has no other structure of this formula, so none was compared.", "r²SCAN leaves the 4f electron of trivalent Ce at the Fermi level, which can make an insulator a metal. A partly filled 4f shell has several states in r²SCAN, and a calculation can end in one that is up to 0.1 eV per atom above the lowest.", "r²SCAN can give a metal moments that are too large, or that the real one lacks, and can choose the wrong order.", "The moment on Ce is the spin alone, without the orbital moment, which opposes the spin and is usually larger."], "caution": "Some of these results are doubtful; see the notes after them.", "structure": {"cell": {"a": 3.619, "c": 17.984}, "sites": [["Sr", "2b", 0, 0, 0.25], ["Ce", "4f", "1/3", "2/3", 0.0835], ["N", "2a", 0, 0, 0], ["N", "4f", "1/3", "2/3", 0.6511]], "relaxed_in": "r²SCAN", "before_relaxation": {"source": "a calculated one from the Alexandria database", "space_group": "P6_3/mmc", "cell": {"a": 3.621, "c": 17.964}, "sites": [["Sr", "2b", 0, 0, 0.25], ["Ce", "4f", "1/3", "2/3", 0.0826], ["N", "2a", 0, 0, 0], ["N", "4f", "1/3", "2/3", 0.6502]]}}, "values": {"formation_energy_eV_per_atom": -1.486, "energy_above_hull_meV_per_atom": 13, "cohesive_energy_eV_per_atom": 5.5, "band_gap_eV": 0.0, "states_at_fermi_level_per_eV_per_atom": 0.76, "unenhanced_sommerfeld_coefficient_mJ_per_K2_per_mol_of_atoms": 1.79, "density_g_per_cm3": 6.67, "volume_Å3_per_atom": 17.0, "magnetic_order": "antiferromagnetic", "kind_of_order_is_decided_in_this_method": false, "net_moment_μB_per_formula_unit": 0.0, "dimensions_of_bonding": 3, "is_polar": false, "nearest_neighbours_Å": {"Ce–N": 2.42, "Sr–N": 2.74}, "neighbours": {"Sr": "6 N at 2.74 Å [SrN₆ trigonal prism]", "Ce": "6 N (3 at 2.42 and 3 at 2.57 Å), 9 Ce (6 at 3.62 and 3 at 3.66 Å) and 3 Sr at 3.65 Å [CeN₆ octahedron, angles 87 to 97°]", "N1": "6 Ce at 2.57 Å", "N2": "3 Ce at 2.42 Å and 3 Sr at 2.74 Å"}, "shortest_distances_of_other_pairs_Å": {"Sr–Sr": 3.62}, "lowest_mixture_of_other_formulas": [{"formula": "SrCeN2", "space_group": "R-3m", "share_of_atoms": 0.667, "formation_energy_eV_per_atom": -1.399, "structure_is_from": "the Materials Project"}, {"formula": "CeN", "space_group": "Fm-3m", "share_of_atoms": 0.333, "formation_energy_eV_per_atom": -1.7, "structure_is_from": "the Materials Project"}], "energy_above_that_mixture_meV_per_atom": 13}, "notes_on_the_results": {"notes": ["Through its 6 N, Sr shares edges with 6 Sr and 6 Ce, and corners with 6 Ce. Through its 6 N, Ce shares edges with 3 Sr and 9 Ce, and corners with 3 Sr and 3 Ce (Ce–N–Ce 180°).", "The relaxed crystal is itself among the listed phases, one from Alexandria.", "The magnetic order is undecided, since the lowest states are too close to rank with confidence."]}, "run_times": {"relaxation_and_ground_state": ["The learned potential PET-MAD, first guess at the structure, which DFT may not use (12 atoms): 16 s on 4 vCPUs (Intel Xeon).", "r²SCAN single point, 24 runs: from 14 s (12 atoms, 98 k-points, spin-polarised, light settings) to 7.4 min (24 atoms, 100 k-points, spin-polarised, light settings) on 4 vCPUs, summing to 45 min.", "r²SCAN single point (48 atoms, 72 k-points, spin-polarised, light settings): 2.1 min on 16 vCPUs (AMD EPYC).", "r²SCAN relaxation (12 atoms, 363 k-points, spin-polarised, 8 steps): 5.1 min on 4 vCPUs (Intel Xeon 6975P-C).", "r²SCAN single point with band energies (12 atoms, 588 k-points, bands at 138 k-points, spin-polarised): 4.1 min on 4 vCPUs (Intel Xeon Platinum 8488C).", "Together these used 4.2 vCPU-hours."]}}